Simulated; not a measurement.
{"formula": "NaTlMgCl6", "space_group": "P-31c", "property": "relaxed structure and formation energy", "method": {"name": "r²SCAN+rVV10", "program": "our DFT code"}, "notes": ["A learned potential took the relaxation's first steps, and DFT finished it. No distortion of lower symmetry was looked for, except any that an order of spins or orbitals brings, so the crystal may be unstable against one.", "The values with spin–orbit coupling rest on a further run, with no atom moved. All the others leave it out. In our tests on six compounds, our DFT code and VASP differed by 0.01 eV per atom on average in the coupling's effect on the formation energy.", "The hull is built from a list of measured and predicted phases of these elements, in the same method. Most of those were relaxed by a learned potential and then loosely by DFT, which in a few left the potential's cell as it was.", "Without spin–orbit coupling, which lowers free atoms of Tl, Pb, Bi and Po, the cohesive energy is too high.", "The formation energy is relative to bcc Na, hcp Tl, hcp Mg and Cl₂ molecules.", "Our list of phases has no other structure of this formula, so none was compared.", "The gap of a halide in r²SCAN+rVV10 is typically 25 to 35% too narrow, by our tests."], "structure": {"cell": {"a": 6.503, "c": 12.1}, "sites": [["Na", "2b", 0, 0, 0], ["Tl", "2c", "1/3", "2/3", 0.25], ["Mg", "2d", "2/3", "1/3", 0.25], ["Cl", "12i", 0.0121, 0.361, 0.6306]], "relaxed_in": "r²SCAN+rVV10", "before_relaxation": {"source": "a calculated one from the Alexandria database", "space_group": "P-31c", "cell": {"a": 6.627, "c": 12.554}, "sites": [["Na", "2b", 0, 0, 0], ["Tl", "2c", "1/3", "2/3", 0.25], ["Mg", "2d", "2/3", "1/3", 0.25], ["Cl", "12i", 0.0128, 0.3654, 0.6336]]}}, "values": {"formation_energy_eV_per_atom": -1.644, "energy_above_hull_meV_per_atom": 0, "cohesive_energy_eV_per_atom": 3.11, "band_gap_eV": 2.88, "gap_is_direct": false, "least_direct_gap_eV": 2.89, "density_g_per_cm3": 3.48, "volume_Å3_per_atom": 24.62, "magnetic_order": "none", "formation_energy_with_spin_orbit_eV_per_atom": -1.634, "band_gap_with_spin_orbit_eV": 2.89, "least_direct_gap_with_spin_orbit_eV": 2.89, "dimensions_of_bonding": 3, "is_polar": false, "nearest_neighbours_Å": {"Mg–Cl": 2.5, "Tl–Cl": 2.6, "Na–Cl": 2.8}, "neighbours": {"Na": "6 Cl at 2.80 Å [NaCl₆ octahedron]", "Tl": "6 Cl at 2.60 Å [TlCl₆ octahedron, angles 83 to 93°]", "Mg": "6 Cl at 2.50 Å [MgCl₆ octahedron]", "Cl": "1 Mg at 2.50 Å, 1 Tl at 2.60 Å and 1 Na at 2.80 Å"}, "shortest_distances_of_other_pairs_Å": {"Tl–Mg": 3.75}, "lowest_mixture_of_other_formulas": [{"formula": "Na3TlCl6", "space_group": "P-31c", "share_of_atoms": 0.37, "formation_energy_eV_per_atom": -1.665, "structure_is_by_analogy": true}, {"formula": "MgCl2", "space_group": "R-3m", "share_of_atoms": 0.333, "formation_energy_eV_per_atom": -2.229, "structure_is_from": "the Materials Project"}, {"formula": "TlCl3", "space_group": "C2/m", "share_of_atoms": 0.296, "formation_energy_eV_per_atom": -0.939, "structure_is_from": "the Materials Project"}], "energy_above_that_mixture_meV_per_atom": -7}, "notes_on_the_results": {"notes": ["Through its 6 Cl, Na shares corners with 6 Tl and 6 Mg. Through its 6 Cl, Tl shares edges with 3 Mg, and corners with 6 Na. Through its 6 Cl, Mg shares edges with 3 Tl, and corners with 6 Na.", "The relaxed crystal is itself among the listed phases, one from Alexandria.", "No moments survive from a start with parallel spins.", "The band gap is indirect, from M to Γ. The least direct gap lies at Γ."], "on_the_method": {"known_error": "On compounds with a large volume per atom in our tests, it missed measured formation enthalpies by 0.06 eV per atom and volumes by 1.7% on average. Its competing phases and elements may have used any of our builds. Put on one zero, their energies agreed within 0.13 meV per atom in nine of ten, but about one magnetic run in fifty ended in another state."}}, "run_times": {"relaxation_and_ground_state": ["The learned potential PET-MAD, first guess at the structure, which DFT may not use (18 atoms): 13 s on 4 vCPUs (AMD EPYC).", "Our DFT code, r²SCAN+rVV10 single point, 2 runs (18 atoms): 12 s (18 k-points) and 24 s (32 k-points, spin-polarised) on 4 vCPUs (Intel Xeon).", "Our DFT code, r²SCAN+rVV10 single point (18 atoms, 108 k-points): 11 s on 16 vCPUs (Intel Xeon).", "Our DFT code, r²SCAN+rVV10 relaxation (18 atoms, 32 k-points, 5 steps): 12 s on 16 vCPUs (Intel Xeon).", "Our DFT code, r²SCAN+rVV10 single point with band energies, 2 runs (18 atoms, 32 k-points): 7 s (bands at 30 k-points) and 10 s (bands at 38 k-points) on 16 vCPUs (Intel Xeon).", "Our DFT code, r²SCAN+rVV10+SOC single point with band energies (18 atoms, 18 k-points, bands at 9 k-points): 12 s on 16 vCPUs (Intel Xeon).", "Together these used 17 vCPU-minutes."]}}